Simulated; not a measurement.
{"formula": "AgCd2GaS4", "space_group": "Pmn2_1", "property": "relaxed structure and ground state", "method": {"name": "r²SCAN", "program": "VASP 6.6.1", "in_general": "The crystal is relaxed with density functional theory in VASP, a plane-wave PAW code, using r²SCAN, a meta-GGA functional, with spin. DFT starts from a learned potential's guess (PET-MAD or PET-OMat) where that lies near the starting structure, and from the starting structure too where the guess goes far. A few collinear magnetic orders are tried wherever a moment survives, and the relaxation keeps the starting symmetry unless such an order lowers it. All this is at 0 K, for perfectly ordered crystals, without zero-point energy, spin–orbit coupling, a Hubbard U or long-range dispersion forces. VASP gives the energies, forces and stresses, and our own optimiser moves the atoms and the cell, with the stress corrected for the finite cutoff."}, "values": {"volume_Å3_per_atom": 23.45, "density_g_per_cm3": 4.7, "formation_energy_eV_per_atom": -0.724, "cohesive_energy_eV_per_atom": 3.17, "band_gap_eV": 1.58, "least_direct_gap_eV": 1.58, "magnetic_order": "none"}, "structure": {"cell": {"a": 8.177, "b": 6.923, "c": 6.629}, "sites": [["Ag", "2a", 0, 0.1598, 0], ["Cd", "4b", 0.247, 0.3236, 0.4958], ["Ga", "2a", 0, 0.8223, 0.4995], ["S", "2a", 0, 0.1336, 0.6143], ["S", "2a", 0, 0.8198, 0.1552], ["S", "4b", 0.2325, 0.6744, 0.6125]], "relaxed_in": "r²SCAN", "starting_structure": "a measured one from the Crystallography Open Database", "before_relaxation": {"space_group": "Pmn2_1", "cell": {"a": 8.139, "b": 6.939, "c": 6.601}, "sites": [["Ag", "2a", 0, 0.161, 0], ["Cd", "4b", 0.2477, 0.3264, 0.4972], ["Ga", "2a", 0, 0.8257, 0.5002], ["S", "2a", 0, 0.1394, 0.6132], ["S", "2a", 0, 0.8222, 0.1461], ["S", "4b", 0.2357, 0.6725, 0.6132]]}}, "measured": ["Measured at an unlisted temperature: a = 8.139 Å, b = 6.939 Å and c = 6.601 Å (Pervukhina et al., Acta Crystallographica E, 2005; COD 2205826). The relaxed volume is 0.7% larger. In the measured cell, the relaxed fractional coordinates put every atom within 0.06 Å of its measured place."], "notes_on_the_results": {"notes": ["Relaxed AgCd₂GaS₄: space group Pmn2_1, 16 atoms in the primitive cell, 23.45 Å³ per atom, 4.70 g/cm³", "Neighbours: Ag has 4 S (1 at 2.56, 1 at 2.57 and 2 at 2.58 Å) [AgS₄ tetrahedron, angles 107 to 116°]. Cd has 4 S (1 at 2.53, 1 at 2.54 and 2 at 2.55 Å) [CdS₄ tetrahedron]. Ga has 4 S (1 at 2.28 and 3 at 2.29 Å) [GaS₄ tetrahedron]. S1 has 1 Ga at 2.29 Å, 2 Cd at 2.54 Å and 1 Ag at 2.56 Å. S2 has 1 Ga at 2.28 Å, 2 Cd at 2.53 Å and 1 Ag at 2.57 Å. S3 has 1 Ga at 2.29 Å, 2 Cd at 2.55 Å and 1 Ag at 2.58 Å. The shortest Ag–Cd distance is 3.93 Å and Cd–Ga 4.00 Å.", "Formation energy: −0.724 eV per atom, from fcc Ag (space group Fm-3m), hcp Cd (space group P6_3/mmc), α-Ga (space group Cmce) and orthorhombic S₈ (space group Fddd).", "Magnetism: no moments survive from a start with parallel spins.", "Band gap (r²SCAN): 1.58 eV, direct, at Γ."]}, "run_times": {"this_calculation": ["VASP, r²SCAN single point (16 atoms, 3×3×3 k-mesh, spin-polarised, light settings): 11 min on 4 vCPUs (AMD EPYC).", "VASP, r²SCAN single point (16 atoms, 72 k-points): 5.0 min on 16 vCPUs (AMD EPYC).", "The learned potential PET-OMat, finite-difference Hessian to precondition DFT's relaxation (16 atoms): 9 s on 4 vCPUs (AMD EPYC).", "VASP, r²SCAN relaxation (16 atoms, 3×3×3 k-mesh, 3 steps): 6.0 min on 16 vCPUs (AMD EPYC).", "VASP, r²SCAN single point with band energies (16 atoms, 36 k-points, bands at 70 k-points): 5.4 min on 16 vCPUs (AMD EPYC).", "Together these used 5.1 vCPU-hours."]}}